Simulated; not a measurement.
{"formula": "Sr2ScSbO6", "space_group": "C2/m", "property": "effective masses", "method": {"name": "r²SCAN without spin–orbit coupling or phonons, as the bare bands' conductivity masses, averaged over each edge's carriers at 300 K", "program": "The DFT code and BoltzTraP2 26.3.1", "known_error": "In our tests against HSE06 with spin–orbit coupling, r²SCAN's mean masses were 8% off for the electrons of 12 semiconductors and 13% off for the holes of nine, which were mostly too light."}, "notes": ["A carrier's mass is the harmonic mean over directions.", "The distance to the next band is the least at one k-point, among the states within 0.1 eV of the edge.", "Coordinates of k are in the reciprocal axes of the conventional cell.", "The remaining notes are on the crystal's structure and ground state.", "The gap in r²SCAN is typically 20 to 30% too narrow, by our tests."], "values": {"electron_mass_mₑ": 0.62, "electron_masses_by_direction_mₑ": {"at 2° from the normal to the bc plane": 0.59, "along b": 0.63, "at 2° from c": 0.64}, "electron_density_of_states_mass_mₑ": 0.61, "effective_density_of_conduction_states_at_300_K_per_cm3": 1.2e+19, "conduction_bottom_at": "zone-boundary point k = (1, 0, 0)", "distance_to_the_next_conduction_band_eV": 1.21, "hole_mass_mₑ": 1.9, "hole_masses_by_direction_mₑ": {"along b": 1.3, "along c": 1.5, "normal to the bc plane": 9.5}, "hole_density_of_states_mass_mₑ": 5.1, "effective_density_of_valence_states_at_300_K_per_cm3": 2.9e+20, "valence_top_at": "zone-boundary point k = (1, 0, 0)", "distance_to_the_next_valence_band_eV": 0.07}, "structure": {"cell": {"a": 9.837, "b": 5.686, "c": 5.719, "beta": 125.42}, "sites": [["Sr", "4i", 0.2495, 0, 0.7449], ["Sc", "2a", 0, 0, 0], ["Sb", "2d", 0, 0.5, 0.5], ["O", "4i", 0.2569, 0, 0.1962], ["O", "8j", 0.0323, 0.2556, 0.2897]], "relaxed_in": "r²SCAN", "starting_structure": "a calculated one from the Open Quantum Materials Database"}, "ground_state": {"method": "r²SCAN", "program": "dft", "energy_above_hull_meV_per_atom": 0, "magnetic_order": "none"}, "run_times": {"this_property": ["r²SCAN single point with band energies, 2 runs (10 atoms, 4×4×4 k-mesh): 7 s (bands at 1 k-point) and 13 s (bands at 113 k-points) on 4 vCPUs (AMD EPYC).", "r²SCAN single point with band energies, 4 runs (10 atoms, 4×4×4 k-mesh): from 7 s to 15 s (both of those: bands at 320 k-points) on 16 vCPUs (AMD EPYC), summing to 41 s.", "BoltzTraP2, band interpolation and Boltzmann transport (10 atoms, 4 bands, 636 irreducible k-points): 9 s on 4 vCPUs (AMD EPYC).", "Together these used 13 vCPU-minutes."]}}